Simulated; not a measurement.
{"material": "amorphous Al₀.₅B₀.₅O₀.₉₁N₀.₃₉ on 4H-SiC", "family": "amorphous insulators on GaN and silicon carbide", "design": {"channel": "4H-SiC", "host": "B", "guest": "Al", "share": 0.5, "nitrogen": 0.3}, "what": "one periodic stack of amorphous Al₀.₅B₀.₅O₀.₉₁N₀.₃₉ and 4H-SiC(0001), with two interfaces", "formula": "Al27B27C120H24N24O57Si120", "method": "Quenched from the melt with the learned potential PET-MAD, and partly relaxed in r²SCAN with the channel's inner planes held. The barriers use this stack's line-up, HSE06 edges for the channel, and dielectric-dependent PBE0 edges for the vibrating glass. The channel is two mirrored halves, whose backs are capped with hydrogen and face each other across a gap.", "check_against_measurements": {"summary": "Barriers for holes were compared with 18 photoemission values from three groups, mostly of simple oxides on GaN. A change of insulator within one group's values was 0.63 eV off, against 1.03 eV for predicting no change, but among the metal oxides alone it was hardly better than predicting no change. Barriers for electrons failed the same check (1.6 eV off, no better than no change), and oxynitrides, the interface's own dipole and the other properties are unchecked.", "properties": {"barrier for holes": {"bar": "missed, with an error in a change of 0.63 eV, where 0.5 was allowed and predicting no change gives 1.03", "least_change_taken_as_resolved": "0.65 eV"}}, "failed": {"barrier for electrons": "an error in a change of 1.63 eV, against a bar of 0.50 and 1.60 for predicting no change"}}, "known_limit": "Against 12 measured cases on GaN and SiC, ten of this method's conduction edges were within about 0.8 eV, as often high as low. MgO's was about 3 eV too low, and that of an oxide of Al and Ti 1.5 eV too high. So a change in the barrier for electrons between insulators was no better than predicting none.", "caveats": ["By our own rule, a cell is partly crystallised if its cations' strongest Bragg peak is over half a perfect crystal's. Glassy ones have 0.15 to 0.4 of it, and some lie between.", "The hybrid's gaps of these glasses can miss those of real films by about 2 eV either way. Silica's is 9.9 eV against a measured 8.9 (Afanas'ev and Stesmans, 2000), and MgO's barriers on GaN are 2.3 eV for holes and 0.1 for electrons, against a measured 1.2 and 2.8 (Supardan and colleagues, 2019)."], "against_photoemission": "This very pair wasn't compared. In the check's Al₂O₃ on 4H-SiC, the insulator's conduction edge over the channel's valence edge is 0.82 eV below one group's measured value, and the barrier for holes is 0.71 eV above one group's measured value. In the check's Al₂Hf₂O₇ on 4H-SiC, the insulator's conduction edge over the channel's valence edge is 0.24 eV below one group's measured value, and the barrier for holes is 1.01 eV above one group's measured value. Nitrogen moves the valence edge, and this design may miss by another amount.", "quench_ps": 13.8, "partly_crystallised": false, "strongest_bragg_peak_of_the_cations": 0.134, "barriers_ev": {"electrons": 0.925, "holes": 2.738}, "r2scan_gap_at_one_k_point_ev": 2.617, "largest_force_left_ev_angstrom": 0.073, "structure_from_learned_potential": {"lattice_angstrom": [[9.228, 5.328, 0.0], [-9.228, 5.328, 0.0], [0.0, 0.0, 44.885]], "sites_fractional": [["Si", 0.9983, 0.5027, 0.6134], ["Si", 0.1699, 0.8401, 0.6119], ["Si", 0.9973, 0.0033, 0.6102], ["Si", 0.162, 0.3335, 0.6123], ["Si", 0.3357, 0.6752, 0.6104], ["Si", 0.3313, 0.171, 0.6103], ["Si", 0.5, 0.5063, 0.6094], ["Si", 0.6695, 0.8384, 0.6085], ["Si", 0.5072, 0.0137, 0.6105], ["Si", 0.6638, 0.3384, 0.61], ["Si", 0.8332, 0.6694, 0.6092], ["Si", 0.8314, 0.1702, 0.6103], ["C", 0.1665, 0.6703, 0.5981], ["C", 0.3366, 0.0064, 0.5969], ["C", 0.1652, 0.1697, 0.5966], ["C", 0.3307, 0.5039, 0.5979], ["C", 0.5023, 0.8412, 0.5969], ["C", 0.4969, 0.338, 0.5962], ["C", 0.6672, 0.6704, 0.5951], ["C", 0.8334, 0.0041, 0.5955], ["C", 0.6695, 0.1753, 0.5955], ["C", 0.8337, 0.5032, 0.5971], ["C", 0.0011, 0.8369, 0.5969], ["C", 0.9992, 0.3375, 0.5975], ["Si", 0.1663, 0.6669, 0.5552], ["Si", 0.334, 0.0011, 0.5547], ["Si", 0.1662, 0.1671, 0.5546], ["Si", 0.3322, 0.5002, 0.5549], ["Si", 0.5002, 0.835, 0.5544], ["Si", 0.4992, 0.3337, 0.5543], ["Si", 0.6669, 0.6671, 0.5537], ["Si", 0.8335, 0.0007, 0.554], ["Si", 0.6673, 0.1682, 0.5541], ["Si", 0.8338, 0.5001, 0.5547], ["Si", 0.0004, 0.834, 0.5547], ["Si", 0.9998, 0.3343, 0.5551], ["C", 0.1667, 0.5, 0.5405], ["C", 0.3333, 0.8333, 0.5405], ["C", 0.1667, 1.0, 0.5405], ["C", 0.3333, 0.3333, 0.5405], ["C", 0.5, 0.6667, 0.5405], ["C", 0.5, 0.1667, 0.5405], ["C", 0.6667, 0.5, 0.5405], ["C", 0.8333, 0.8333, 0.5405], ["C", 0.6667, 1.0, 0.5405], ["C", 0.8333, 0.3333, 0.5405], ["C", 0.0, 0.6667, 0.5405], ["C", 0.0, 0.1667, 0.5405], ["Si", 0.1667, 0.5, 0.4983], ["Si", 0.3333, 0.8333, 0.4983], ["Si", 0.1667, 1.0, 0.4983], ["Si", 0.3333, 0.3333, 0.4983], ["Si", 0.5, 0.6667, 0.4983], ["Si", 0.5, 0.1667, 0.4983], ["Si", 0.6667, 0.5, 0.4983], ["Si", 0.8333, 0.8333, 0.4983], ["Si", 0.6667, 1.0, 0.4983], ["Si", 0.8333, 0.3333, 0.4983], ["Si", 0.0, 0.6667, 0.4983], ["Si", 0.0, 0.1667, 0.4983], ["C", 0.1667, 0.6667, 0.4843], ["C", 0.3333, 0.0, 0.4843], ["C", 0.1667, 0.1667, 0.4843], ["C", 0.3333, 0.5, 0.4843], ["C", 0.5, 0.8333, 0.4843], ["C", 0.5, 0.3333, 0.4843], ["C", 0.6667, 0.6667, 0.4843], ["C", 0.8333, 0.0, 0.4843], ["C", 0.6667, 0.1667, 0.4843], ["C", 0.8333, 0.5, 0.4843], ["C", 0.0, 0.8333, 0.4843], ["C", 0.0, 0.3333, 0.4843], ["Si", 0.1667, 0.6667, 0.4422], ["Si", 0.3333, 0.0, 0.4422], ["Si", 0.1667, 0.1667, 0.4422], ["Si", 0.3333, 0.5, 0.4422], ["Si", 0.5, 0.8333, 0.4422], ["Si", 0.5, 0.3333, 0.4422], ["Si", 0.6667, 0.6667, 0.4422], ["Si", 0.8333, 0.0, 0.4422], ["Si", 0.6667, 0.1667, 0.4422], ["Si", 0.8333, 0.5, 0.4422], ["Si", 0.0, 0.8333, 0.4422], ["Si", 0.0, 0.3333, 0.4422], ["C", 1.0, 0.5, 0.4284], ["C", 0.1667, 0.8333, 0.4284], ["C", 0.0, 0.0, 0.4284], ["C", 0.1667, 0.3333, 0.4284], ["C", 0.3333, 0.6667, 0.4284], ["C", 0.3333, 0.1667, 0.4284], ["C", 0.5, 0.5, 0.4284], ["C", 0.6667, 0.8333, 0.4284], ["C", 0.5, 1.0, 0.4284], ["C", 0.6667, 0.3333, 0.4284], ["C", 0.8333, 0.6667, 0.4284], ["C", 0.8333, 0.1667, 0.4284], ["Si", 1.0, 0.5, 0.3862], ["Si", 0.1667, 0.8333, 0.3862], ["Si", 0.0, 0.0, 0.3862], ["Si", 0.1667, 0.3333, 0.3862], ["Si", 0.3333, 0.6667, 0.3862], ["Si", 0.3333, 0.1667, 0.3862], ["Si", 0.5, 0.5, 0.3862], ["Si", 0.6667, 0.8333, 0.3862], ["Si", 0.5, 1.0, 0.3862], ["Si", 0.6667, 0.3333, 0.3862], ["Si", 0.8333, 0.6667, 0.3862], ["Si", 0.8333, 0.1667, 0.3862], ["C", 0.1667, 0.6667, 0.3721], ["C", 0.3333, 0.0, 0.3721], ["C", 0.1667, 0.1667, 0.3721], ["C", 0.3333, 0.5, 0.3721], ["C", 0.5, 0.8333, 0.3721], ["C", 0.5, 0.3333, 0.3721], ["C", 0.6667, 0.6667, 0.3721], ["C", 0.8333, 0.0, 0.3721], ["C", 0.6667, 0.1667, 0.3721], ["C", 0.8333, 0.5, 0.3721], ["C", 0.0, 0.8333, 0.3721], ["C", 0.0, 0.3333, 0.3721], ["H", 0.1667, 0.6667, 0.3483], ["H", 0.3333, 0.0, 0.3483], ["H", 0.1667, 0.1667, 0.3483], ["H", 0.3333, 0.5, 0.3483], ["H", 0.5, 0.8333, 0.3483], ["H", 0.5, 0.3333, 0.3483], ["H", 0.6667, 0.6667, 0.3483], ["H", 0.8333, 0.0, 0.3483], ["H", 0.6667, 0.1667, 0.3483], ["H", 0.8333, 0.5, 0.3483], ["H", 0.0, 0.8333, 0.3483], ["H", 0.0, 0.3333, 0.3483], ["Si", 0.999, 0.4998, 0.9982], ["Si", 0.1684, 0.8345, 0.0002], ["Si", 0.9948, 0.9956, 0.9984], ["Si", 0.1668, 0.3324, 0.9996], ["Si", 0.3424, 0.6689, 0.0], ["Si", 0.3314, 0.1654, 0.0025], ["Si", 0.5001, 0.4976, 0.9996], ["Si", 0.6647, 0.8315, 0.9999], ["Si", 0.4997, 0.0002, 0.0015], ["Si", 0.6659, 0.3307, 0.0004], ["Si", 0.8319, 0.6637, 0.9988], ["Si", 0.8355, 0.1684, 0.0005], ["C", 0.1695, 0.6661, 0.0119], ["C", 0.3321, 0.9989, 0.015], ["C", 0.1629, 0.1636, 0.0139], ["C", 0.3347, 0.4992, 0.0138], ["C", 0.5018, 0.8346, 0.0151], ["C", 0.5, 0.3316, 0.0146], ["C", 0.6673, 0.6649, 0.0136], ["C", 0.8322, 0.9986, 0.0136], ["C", 0.6673, 0.1671, 0.0151], ["C", 0.8328, 0.4992, 0.0133], ["C", 0.9986, 0.8297, 0.0135], ["C", 0.0019, 0.336, 0.0137], ["Si", 0.167, 0.6662, 0.0553], ["Si", 0.3329, 0.9996, 0.0567], ["Si", 0.1653, 0.1658, 0.0559], ["Si", 0.3337, 0.4999, 0.0558], ["Si", 0.5007, 0.8336, 0.0565], ["Si", 0.5003, 0.3333, 0.0564], ["Si", 0.6671, 0.6664, 0.0558], ["Si", 0.8332, 0.9996, 0.0557], ["Si", 0.6669, 0.1669, 0.0564], ["Si", 0.8333, 0.5, 0.0557], ["Si", 0.9993, 0.8325, 0.0557], ["Si", 0.0004, 0.3342, 0.0558], ["C", 0.1667, 0.5, 0.07], ["C", 0.3333, 0.8333, 0.07], ["C", 0.1667, 1.0, 0.07], ["C", 0.3333, 0.3333, 0.07], ["C", 0.5, 0.6667, 0.07], ["C", 0.5, 0.1667, 0.07], ["C", 0.6667, 0.5, 0.07], ["C", 0.8333, 0.8333, 0.07], ["C", 0.6667, 1.0, 0.07], ["C", 0.8333, 0.3333, 0.07], ["C", 0.0, 0.6667, 0.07], ["C", 0.0, 0.1667, 0.07], ["Si", 0.1667, 0.5, 0.1122], ["Si", 0.3333, 0.8333, 0.1122], ["Si", 0.1667, 1.0, 0.1122], ["Si", 0.3333, 0.3333, 0.1122], ["Si", 0.5, 0.6667, 0.1122], ["Si", 0.5, 0.1667, 0.1122], ["Si", 0.6667, 0.5, 0.1122], ["Si", 0.8333, 0.8333, 0.1122], ["Si", 0.6667, 1.0, 0.1122], ["Si", 0.8333, 0.3333, 0.1122], ["Si", 0.0, 0.6667, 0.1122], ["Si", 0.0, 0.1667, 0.1122], ["C", 0.1667, 0.6667, 0.1262], ["C", 0.3333, 0.0, 0.1262], ["C", 0.1667, 0.1667, 0.1262], ["C", 0.3333, 0.5, 0.1262], ["C", 0.5, 0.8333, 0.1262], ["C", 0.5, 0.3333, 0.1262], ["C", 0.6667, 0.6667, 0.1262], ["C", 0.8333, 0.0, 0.1262], ["C", 0.6667, 0.1667, 0.1262], ["C", 0.8333, 0.5, 0.1262], ["C", 0.0, 0.8333, 0.1262], ["C", 0.0, 0.3333, 0.1262], ["Si", 0.1667, 0.6667, 0.1683], ["Si", 0.3333, 0.0, 0.1683], ["Si", 0.1667, 0.1667, 0.1683], ["Si", 0.3333, 0.5, 0.1683], ["Si", 0.5, 0.8333, 0.1683], ["Si", 0.5, 0.3333, 0.1683], ["Si", 0.6667, 0.6667, 0.1683], ["Si", 0.8333, 0.0, 0.1683], ["Si", 0.6667, 0.1667, 0.1683], ["Si", 0.8333, 0.5, 0.1683], ["Si", 0.0, 0.8333, 0.1683], ["Si", 0.0, 0.3333, 0.1683], ["C", 1.0, 0.5, 0.1822], ["C", 0.1667, 0.8333, 0.1822], ["C", 0.0, 0.0, 0.1822], ["C", 0.1667, 0.3333, 0.1822], ["C", 0.3333, 0.6667, 0.1822], ["C", 0.3333, 0.1667, 0.1822], ["C", 0.5, 0.5, 0.1822], ["C", 0.6667, 0.8333, 0.1822], ["C", 0.5, 1.0, 0.1822], ["C", 0.6667, 0.3333, 0.1822], ["C", 0.8333, 0.6667, 0.1822], ["C", 0.8333, 0.1667, 0.1822], ["Si", 1.0, 0.5, 0.2244], ["Si", 0.1667, 0.8333, 0.2244], ["Si", 0.0, 0.0, 0.2244], ["Si", 0.1667, 0.3333, 0.2244], ["Si", 0.3333, 0.6667, 0.2244], ["Si", 0.3333, 0.1667, 0.2244], ["Si", 0.5, 0.5, 0.2244], ["Si", 0.6667, 0.8333, 0.2244], ["Si", 0.5, 1.0, 0.2244], ["Si", 0.6667, 0.3333, 0.2244], ["Si", 0.8333, 0.6667, 0.2244], ["Si", 0.8333, 0.1667, 0.2244], ["C", 0.1667, 0.6667, 0.2384], ["C", 0.3333, 0.0, 0.2384], ["C", 0.1667, 0.1667, 0.2384], ["C", 0.3333, 0.5, 0.2384], ["C", 0.5, 0.8333, 0.2384], ["C", 0.5, 0.3333, 0.2384], ["C", 0.6667, 0.6667, 0.2384], ["C", 0.8333, 0.0, 0.2384], ["C", 0.6667, 0.1667, 0.2384], ["C", 0.8333, 0.5, 0.2384], ["C", 0.0, 0.8333, 0.2384], ["C", 0.0, 0.3333, 0.2384], ["H", 0.1667, 0.6667, 0.2623], ["H", 0.3333, 0.0, 0.2623], ["H", 0.1667, 0.1667, 0.2623], ["H", 0.3333, 0.5, 0.2623], ["H", 0.5, 0.8333, 0.2623], ["H", 0.5, 0.3333, 0.2623], ["H", 0.6667, 0.6667, 0.2623], ["H", 0.8333, 0.0, 0.2623], ["H", 0.6667, 0.1667, 0.2623], ["H", 0.8333, 0.5, 0.2623], ["H", 0.0, 0.8333, 0.2623], ["H", 0.0, 0.3333, 0.2623], ["B", 0.2625, 0.5734, 0.8565], ["Al", 0.0875, 0.5127, 0.7751], ["N", 0.2649, 0.0241, 0.7921], ["B", 0.7602, 0.7212, 0.7589], ["O", 0.5044, 0.8298, 0.7492], ["O", 0.9411, 0.5182, 0.7582], ["Al", 0.7559, 0.1192, 0.8373], ["Al", 0.2595, 0.7679, 0.6707], ["O", 0.8147, 0.9885, 0.8379], ["O", 0.4985, 0.4776, 0.9637], ["O", 0.3506, 0.1528, 0.7442], ["O", 0.4914, 0.6937, 0.8164], ["N", 0.1823, 0.8539, 0.6495], ["B", 0.7055, 0.6868, 0.8909], ["Al", 0.6655, 0.153, 0.9503], ["O", 0.9822, 0.5085, 0.9616], ["Al", 0.6371, 0.3516, 0.7178], ["B", 0.1763, 0.7778, 0.9396], ["N", 0.6604, 0.325, 0.9604], ["O", 0.2065, 0.0436, 0.9104], ["O", 0.1084, 0.9648, 0.7386], ["Al", 0.5354, 0.3823, 0.8774], ["B", 0.2683, 0.3416, 0.8549], ["O", 0.7982, 0.4869, 0.697], ["N", 0.1807, 0.8591, 0.9618], ["O", 0.4276, 0.8777, 0.8049], ["N", 0.855, 0.4508, 0.903], ["O", 0.5007, 0.0855, 0.7675], ["O", 0.8279, 0.1799, 0.9648], ["O", 0.4303, 0.9431, 0.8935], ["O", 0.2357, 0.1111, 0.6977], ["N", 0.9161, 0.1127, 0.8927], ["B", 0.9814, 0.8687, 0.7234], ["N", 0.3388, 0.4973, 0.8503], ["Al", 0.0126, 0.2994, 0.8754], ["O", 0.6072, 0.5719, 0.8791], ["Al", 0.9741, 0.5007, 0.6888], ["O", 0.5102, 0.5252, 0.6461], ["O", 0.8265, 0.1614, 0.7461], ["N", 0.5399, 0.1706, 0.6937], ["Al", 0.5131, 0.6799, 0.6651], ["O", 0.2419, 0.5987, 0.7551], ["Al", 0.4865, 0.3223, 0.9481], ["O", 0.9976, 0.5065, 0.6495], ["B", 0.8084, 0.4745, 0.7601], ["N", 0.9876, 0.9992, 0.6489], ["O", 0.6847, 0.8818, 0.7824], ["B", 0.6856, 0.0668, 0.6617], ["Al", 0.8249, 0.8645, 0.8096], ["O", 0.3791, 0.6892, 0.9639], ["B", 0.5884, 0.7794, 0.7618], ["N", 0.8555, 0.7871, 0.738], ["O", 0.078, 0.9846, 0.859], ["N", 0.6393, 0.3356, 0.6481], ["B", 0.3754, 0.0871, 0.7692], ["O", 0.5833, 0.0333, 0.8508], ["B", 0.2295, 0.0758, 0.7275], ["Al", 0.5445, 0.5826, 0.7157], ["Al", 0.3289, 0.7041, 0.7242], ["Al", 0.0516, 0.5392, 0.9014], ["O", 0.6695, 0.8277, 0.6456], ["O", 0.0055, 0.9712, 0.7973], ["Al", 0.8234, 0.4861, 0.9433], ["N", 0.1652, 0.3334, 0.9622], ["N", 0.6656, 0.4165, 0.7591], ["B", 0.5121, 0.7651, 0.9493], ["B", 0.1239, 0.3615, 0.9382], ["N", 0.1092, 0.5162, 0.8638], ["Al", 0.5768, 0.9815, 0.7777], ["Al", 0.8352, 0.8216, 0.6673], ["B", 0.1451, 0.051, 0.7911], ["O", 0.664, 0.3471, 0.8624], ["N", 0.2962, 0.7066, 0.8415], ["Al", 0.1385, 0.9825, 0.667], ["O", 0.074, 0.5725, 0.8099], ["B", 0.5847, 0.1989, 0.6617], ["O", 0.3514, 0.2772, 0.8608], ["Al", 0.6058, 0.5226, 0.7831], ["B", 0.5299, 0.9281, 0.9101], ["B", 0.0194, 0.848, 0.8452], ["B", 0.4099, 0.7588, 0.8205], ["Al", 0.8982, 0.9538, 0.8713], ["O", 0.4831, 0.3037, 0.9109], ["N", 0.6669, 0.0608, 0.9153], ["O", 0.4253, 0.639, 0.7012], ["N", 0.6532, 0.8142, 0.9616], ["B", 0.8616, 0.2027, 0.7747], ["N", 0.5474, 0.0539, 0.6486], ["O", 0.7523, 0.1426, 0.7962], ["O", 0.1588, 0.6427, 0.6989], ["N", 0.015, 0.3079, 0.7826], ["B", 0.7833, 0.3646, 0.8763], ["O", 0.4973, 0.4738, 0.8143], ["Al", 0.8206, 0.8283, 0.9444], ["O", 0.6755, 0.6877, 0.6875], ["O", 0.3173, 0.1639, 0.6473], ["B", 0.5166, 0.0145, 0.6931], ["N", 0.5901, 0.6466, 0.7544], ["O", 0.8242, 0.6548, 0.96], ["O", 0.1642, 0.7087, 0.9158], ["O", 0.8183, 0.6652, 0.6462], ["O", 0.5069, 0.0118, 0.9655], ["O", 0.4932, 0.7944, 0.9198], ["O", 0.9888, 0.8603, 0.6925], ["O", 0.3609, 0.0307, 0.8534], ["B", 0.7949, 0.0837, 0.906], ["O", 0.845, 0.2837, 0.8602], ["B", 0.1336, 0.611, 0.8365], ["Al", 0.4055, 0.2415, 0.6821], ["O", 0.1071, 0.7971, 0.8371], ["Al", 0.9892, 0.1665, 0.6654], ["N", 0.988, 0.9769, 0.9606], ["O", 0.9623, 0.1407, 0.7042], ["O", 0.938, 0.3475, 0.7094], ["O", 0.1423, 0.3133, 0.6484], ["N", 0.8058, 0.8104, 0.9025], ["Al", 0.1671, 0.0229, 0.9468], ["Al", 0.2548, 0.0897, 0.8751], ["Al", 0.6759, 0.512, 0.6698], ["O", 0.3298, 0.1673, 0.9651], ["B", 0.4675, 0.0082, 0.8666], ["O", 0.1248, 0.2597, 0.854], ["O", 0.6489, 0.0128, 0.6907], ["O", 0.1907, 0.207, 0.7852], ["N", 0.8221, 0.1481, 0.6485], ["N", 0.5193, 0.4126, 0.7005], ["Al", 0.2825, 0.913, 0.821], ["O", 0.0944, 0.3975, 0.9121], ["O", 0.8719, 0.7892, 0.8433], ["B", 0.1034, 0.2552, 0.7844], ["B", 0.9129, 0.2182, 0.7189], ["B", 0.4471, 0.5549, 0.8271], ["O", 0.3591, 0.6975, 0.6481], ["O", 0.388, 0.8848, 0.6997], ["O", 0.7722, 0.6912, 0.7899]]}, "structure_after_r2scan": {"lattice_angstrom": [[9.228, 5.328, 0.0], [-9.228, 5.328, 0.0], [0.0, 0.0, 44.885]], "sites_fractional": [["Si", 0.9969, 0.4998, 0.6132], ["Si", 0.1689, 0.8368, 0.6117], ["Si", 0.9956, 0.9999, 0.61], ["Si", 0.1605, 0.3305, 0.6122], ["Si", 0.334, 0.6718, 0.6103], ["Si", 0.3299, 0.1683, 0.6098], ["Si", 0.4985, 0.5035, 0.6092], ["Si", 0.6676, 0.8353, 0.6086], ["Si", 0.5053, 0.0103, 0.6103], ["Si", 0.6616, 0.3355, 0.6099], ["Si", 0.8316, 0.6665, 0.6091], ["Si", 0.8298, 0.1671, 0.6102], ["C", 0.1652, 0.6673, 0.598], ["C", 0.335, 0.0038, 0.5967], ["C", 0.1637, 0.1671, 0.5964], ["C", 0.3292, 0.5011, 0.5979], ["C", 0.5007, 0.8382, 0.5969], ["C", 0.4956, 0.3359, 0.5961], ["C", 0.6659, 0.6681, 0.5951], ["C", 0.8317, 0.0014, 0.5955], ["C", 0.668, 0.1726, 0.5954], ["C", 0.8323, 0.5006, 0.5971], ["C", 0.9998, 0.8341, 0.5968], ["C", 0.9978, 0.335, 0.5975], ["Si", 0.1661, 0.6663, 0.5551], ["Si", 0.3338, 0.0007, 0.5546], ["Si", 0.1659, 0.1667, 0.5545], ["Si", 0.3318, 0.4996, 0.5549], ["Si", 0.5001, 0.8346, 0.5544], ["Si", 0.4989, 0.3335, 0.5542], ["Si", 0.6667, 0.6668, 0.5537], ["Si", 0.8333, 0.0002, 0.554], ["Si", 0.6672, 0.168, 0.554], ["Si", 0.8335, 0.4996, 0.5547], ["Si", 0.0002, 0.8335, 0.5546], ["Si", 0.9995, 0.3338, 0.5551], ["C", 0.1667, 0.5, 0.5405], ["C", 0.3333, 0.8333, 0.5405], ["C", 0.1667, 1.0, 0.5405], ["C", 0.3333, 0.3333, 0.5405], ["C", 0.5, 0.6667, 0.5405], ["C", 0.5, 0.1667, 0.5405], ["C", 0.6667, 0.5, 0.5405], ["C", 0.8333, 0.8333, 0.5405], ["C", 0.6667, 1.0, 0.5405], ["C", 0.8333, 0.3333, 0.5405], ["C", 0.0, 0.6667, 0.5405], ["C", 0.0, 0.1667, 0.5405], ["Si", 0.1667, 0.5, 0.4983], ["Si", 0.3333, 0.8333, 0.4983], ["Si", 0.1667, 1.0, 0.4983], ["Si", 0.3333, 0.3333, 0.4983], ["Si", 0.5, 0.6667, 0.4983], ["Si", 0.5, 0.1667, 0.4983], ["Si", 0.6667, 0.5, 0.4983], ["Si", 0.8333, 0.8333, 0.4983], ["Si", 0.6667, 1.0, 0.4983], ["Si", 0.8333, 0.3333, 0.4983], ["Si", 0.0, 0.6667, 0.4983], ["Si", 0.0, 0.1667, 0.4983], ["C", 0.1667, 0.6667, 0.4843], ["C", 0.3333, 0.0, 0.4843], ["C", 0.1667, 0.1667, 0.4843], ["C", 0.3333, 0.5, 0.4843], ["C", 0.5, 0.8333, 0.4843], ["C", 0.5, 0.3333, 0.4843], ["C", 0.6667, 0.6667, 0.4843], ["C", 0.8333, 0.0, 0.4843], ["C", 0.6667, 0.1667, 0.4843], ["C", 0.8333, 0.5, 0.4843], ["C", 0.0, 0.8333, 0.4843], ["C", 0.0, 0.3333, 0.4843], ["Si", 0.1667, 0.6667, 0.4422], ["Si", 0.3333, 0.0, 0.4422], ["Si", 0.1667, 0.1667, 0.4422], ["Si", 0.3333, 0.5, 0.4422], ["Si", 0.5, 0.8333, 0.4422], ["Si", 0.5, 0.3333, 0.4422], ["Si", 0.6667, 0.6667, 0.4422], ["Si", 0.8333, 0.0, 0.4422], ["Si", 0.6667, 0.1667, 0.4422], ["Si", 0.8333, 0.5, 0.4422], ["Si", 0.0, 0.8333, 0.4422], ["Si", 0.0, 0.3333, 0.4422], ["C", 1.0, 0.5, 0.4284], ["C", 0.1667, 0.8333, 0.4284], ["C", 0.0, 0.0, 0.4284], ["C", 0.1667, 0.3333, 0.4284], ["C", 0.3333, 0.6667, 0.4284], ["C", 0.3333, 0.1667, 0.4284], ["C", 0.5, 0.5, 0.4284], ["C", 0.6667, 0.8333, 0.4284], ["C", 0.5, 1.0, 0.4284], ["C", 0.6667, 0.3333, 0.4284], ["C", 0.8333, 0.6667, 0.4284], ["C", 0.8333, 0.1667, 0.4284], ["Si", 1.0, 0.5, 0.3862], ["Si", 0.1667, 0.8333, 0.3862], ["Si", 0.0, 0.0, 0.3862], ["Si", 0.1667, 0.3333, 0.3862], ["Si", 0.3333, 0.6667, 0.3862], ["Si", 0.3333, 0.1667, 0.3862], ["Si", 0.5, 0.5, 0.3862], ["Si", 0.6667, 0.8333, 0.3862], ["Si", 0.5, 1.0, 0.3862], ["Si", 0.6667, 0.3333, 0.3862], ["Si", 0.8333, 0.6667, 0.3862], ["Si", 0.8333, 0.1667, 0.3862], ["C", 0.1667, 0.6667, 0.3721], ["C", 0.3333, 0.0, 0.3721], ["C", 0.1667, 0.1667, 0.3721], ["C", 0.3333, 0.5, 0.3721], ["C", 0.5, 0.8333, 0.3721], ["C", 0.5, 0.3333, 0.3721], ["C", 0.6667, 0.6667, 0.3721], ["C", 0.8333, 0.0, 0.3721], ["C", 0.6667, 0.1667, 0.3721], ["C", 0.8333, 0.5, 0.3721], ["C", 0.0, 0.8333, 0.3721], ["C", 0.0, 0.3333, 0.3721], ["H", 0.1667, 0.6667, 0.3483], ["H", 0.3333, 0.0, 0.3483], ["H", 0.1667, 0.1667, 0.3483], ["H", 0.3333, 0.5, 0.3483], ["H", 0.5, 0.8333, 0.3483], ["H", 0.5, 0.3333, 0.3483], ["H", 0.6667, 0.6667, 0.3483], ["H", 0.8333, 0.0, 0.3483], ["H", 0.6667, 0.1667, 0.3483], ["H", 0.8333, 0.5, 0.3483], ["H", 0.0, 0.8333, 0.3483], ["H", 0.0, 0.3333, 0.3483], ["Si", 0.9999, 0.4982, 0.9984], ["Si", 0.1688, 0.8323, 0.0001], ["Si", 0.9964, 0.9944, 0.9983], ["Si", 0.1682, 0.331, 0.0004], ["Si", 0.3432, 0.6675, 1.0], ["Si", 0.3316, 0.1636, 0.0026], ["Si", 0.5006, 0.4961, 0.9998], ["Si", 0.6656, 0.8297, 0.9999], ["Si", 0.5002, 0.9982, 0.0015], ["Si", 0.6665, 0.3287, 0.0006], ["Si", 0.8325, 0.662, 0.9991], ["Si", 0.8362, 0.1667, 0.0005], ["C", 0.1702, 0.6644, 0.0119], ["C", 0.3327, 0.9974, 0.0149], ["C", 0.1639, 0.162, 0.0142], ["C", 0.3357, 0.4986, 0.014], ["C", 0.5024, 0.8333, 0.015], ["C", 0.5004, 0.3299, 0.0146], ["C", 0.668, 0.6636, 0.0137], ["C", 0.8332, 0.9976, 0.0134], ["C", 0.6679, 0.1651, 0.015], ["C", 0.8336, 0.4977, 0.0134], ["C", 0.9995, 0.8284, 0.0134], ["C", 0.0022, 0.3343, 0.0137], ["Si", 0.1672, 0.6659, 0.0553], ["Si", 0.333, 0.9993, 0.0565], ["Si", 0.1653, 0.1653, 0.0561], ["Si", 0.3339, 0.5, 0.0559], ["Si", 0.5008, 0.8335, 0.0564], ["Si", 0.5002, 0.3328, 0.0564], ["Si", 0.6671, 0.6661, 0.0558], ["Si", 0.8333, 0.9994, 0.0556], ["Si", 0.6669, 0.1665, 0.0564], ["Si", 0.8333, 0.4997, 0.0558], ["Si", 0.9994, 0.8322, 0.0557], ["Si", 0.0003, 0.3339, 0.0558], ["C", 0.1667, 0.5, 0.07], ["C", 0.3333, 0.8333, 0.07], ["C", 0.1667, 1.0, 0.07], ["C", 0.3333, 0.3333, 0.07], ["C", 0.5, 0.6667, 0.07], ["C", 0.5, 0.1667, 0.07], ["C", 0.6667, 0.5, 0.07], ["C", 0.8333, 0.8333, 0.07], ["C", 0.6667, 1.0, 0.07], ["C", 0.8333, 0.3333, 0.07], ["C", 0.0, 0.6667, 0.07], ["C", 0.0, 0.1667, 0.07], ["Si", 0.1667, 0.5, 0.1122], ["Si", 0.3333, 0.8333, 0.1122], ["Si", 0.1667, 1.0, 0.1122], ["Si", 0.3333, 0.3333, 0.1122], ["Si", 0.5, 0.6667, 0.1122], ["Si", 0.5, 0.1667, 0.1122], ["Si", 0.6667, 0.5, 0.1122], ["Si", 0.8333, 0.8333, 0.1122], ["Si", 0.6667, 1.0, 0.1122], ["Si", 0.8333, 0.3333, 0.1122], ["Si", 0.0, 0.6667, 0.1122], ["Si", 0.0, 0.1667, 0.1122], ["C", 0.1667, 0.6667, 0.1262], ["C", 0.3333, 0.0, 0.1262], ["C", 0.1667, 0.1667, 0.1262], ["C", 0.3333, 0.5, 0.1262], ["C", 0.5, 0.8333, 0.1262], ["C", 0.5, 0.3333, 0.1262], ["C", 0.6667, 0.6667, 0.1262], ["C", 0.8333, 0.0, 0.1262], ["C", 0.6667, 0.1667, 0.1262], ["C", 0.8333, 0.5, 0.1262], ["C", 0.0, 0.8333, 0.1262], ["C", 0.0, 0.3333, 0.1262], ["Si", 0.1667, 0.6667, 0.1683], ["Si", 0.3333, 0.0, 0.1683], ["Si", 0.1667, 0.1667, 0.1683], ["Si", 0.3333, 0.5, 0.1683], ["Si", 0.5, 0.8333, 0.1683], ["Si", 0.5, 0.3333, 0.1683], ["Si", 0.6667, 0.6667, 0.1683], ["Si", 0.8333, 0.0, 0.1683], ["Si", 0.6667, 0.1667, 0.1683], ["Si", 0.8333, 0.5, 0.1683], ["Si", 0.0, 0.8333, 0.1683], ["Si", 0.0, 0.3333, 0.1683], ["C", 1.0, 0.5, 0.1822], ["C", 0.1667, 0.8333, 0.1822], ["C", 0.0, 0.0, 0.1822], ["C", 0.1667, 0.3333, 0.1822], ["C", 0.3333, 0.6667, 0.1822], ["C", 0.3333, 0.1667, 0.1822], ["C", 0.5, 0.5, 0.1822], ["C", 0.6667, 0.8333, 0.1822], ["C", 0.5, 1.0, 0.1822], ["C", 0.6667, 0.3333, 0.1822], ["C", 0.8333, 0.6667, 0.1822], ["C", 0.8333, 0.1667, 0.1822], ["Si", 1.0, 0.5, 0.2244], ["Si", 0.1667, 0.8333, 0.2244], ["Si", 0.0, 0.0, 0.2244], ["Si", 0.1667, 0.3333, 0.2244], ["Si", 0.3333, 0.6667, 0.2244], ["Si", 0.3333, 0.1667, 0.2244], ["Si", 0.5, 0.5, 0.2244], ["Si", 0.6667, 0.8333, 0.2244], ["Si", 0.5, 1.0, 0.2244], ["Si", 0.6667, 0.3333, 0.2244], ["Si", 0.8333, 0.6667, 0.2244], ["Si", 0.8333, 0.1667, 0.2244], ["C", 0.1667, 0.6667, 0.2384], ["C", 0.3333, 0.0, 0.2384], ["C", 0.1667, 0.1667, 0.2384], ["C", 0.3333, 0.5, 0.2384], ["C", 0.5, 0.8333, 0.2384], ["C", 0.5, 0.3333, 0.2384], ["C", 0.6667, 0.6667, 0.2384], ["C", 0.8333, 0.0, 0.2384], ["C", 0.6667, 0.1667, 0.2384], ["C", 0.8333, 0.5, 0.2384], ["C", 0.0, 0.8333, 0.2384], ["C", 0.0, 0.3333, 0.2384], ["H", 0.1667, 0.6667, 0.2623], ["H", 0.3333, 0.0, 0.2623], ["H", 0.1667, 0.1667, 0.2623], ["H", 0.3333, 0.5, 0.2623], ["H", 0.5, 0.8333, 0.2623], ["H", 0.5, 0.3333, 0.2623], ["H", 0.6667, 0.6667, 0.2623], ["H", 0.8333, 0.0, 0.2623], ["H", 0.6667, 0.1667, 0.2623], ["H", 0.8333, 0.5, 0.2623], ["H", 0.0, 0.8333, 0.2623], ["H", 0.0, 0.3333, 0.2623], ["B", 0.2645, 0.559, 0.8572], ["Al", 0.08, 0.5093, 0.7756], ["N", 0.268, 0.0386, 0.7904], ["B", 0.7619, 0.7277, 0.7577], ["O", 0.4992, 0.824, 0.7495], ["O", 0.9473, 0.5366, 0.7582], ["Al", 0.7547, 0.118, 0.8366], ["Al", 0.2547, 0.7597, 0.6706], ["O", 0.8183, 0.9925, 0.8373], ["O", 0.5006, 0.4762, 0.964], ["O", 0.3541, 0.151, 0.7417], ["O", 0.4812, 0.6843, 0.8151], ["N", 0.181, 0.8486, 0.6494], ["B", 0.7138, 0.6785, 0.89], ["Al", 0.6654, 0.15, 0.9502], ["O", 0.983, 0.5055, 0.9617], ["Al", 0.6343, 0.3456, 0.7174], ["B", 0.1776, 0.7705, 0.9396], ["N", 0.6608, 0.3219, 0.9608], ["O", 0.212, 0.041, 0.91], ["O", 0.1101, 0.9602, 0.7379], ["Al", 0.5422, 0.3748, 0.8776], ["B", 0.2784, 0.3347, 0.8559], ["O", 0.7957, 0.484, 0.6967], ["N", 0.1808, 0.854, 0.9614], ["O", 0.4113, 0.8648, 0.804], ["N", 0.8559, 0.4445, 0.9033], ["O", 0.4995, 0.0838, 0.7673], ["O", 0.8283, 0.1777, 0.9646], ["O", 0.4314, 0.9346, 0.8917], ["O", 0.232, 0.1075, 0.6967], ["N", 0.914, 0.0989, 0.8936], ["B", 0.9803, 0.8702, 0.7227], ["N", 0.3468, 0.4898, 0.8509], ["Al", 0.0142, 0.2848, 0.8766], ["O", 0.6172, 0.5647, 0.8775], ["Al", 0.9692, 0.4939, 0.6885], ["O", 0.5085, 0.5215, 0.646], ["O", 0.8101, 0.1482, 0.7448], ["N", 0.5368, 0.1656, 0.6933], ["Al", 0.5098, 0.6751, 0.665], ["O", 0.2372, 0.5987, 0.7564], ["Al", 0.4875, 0.3204, 0.9488], ["O", 0.9949, 0.5014, 0.6494], ["B", 0.8124, 0.4823, 0.7591], ["N", 0.985, 0.9935, 0.6489], ["O", 0.6793, 0.8781, 0.7829], ["B", 0.6838, 0.0614, 0.6617], ["Al", 0.8275, 0.872, 0.8081], ["O", 0.3816, 0.6876, 0.9638], ["B", 0.5837, 0.7746, 0.7621], ["N", 0.8488, 0.8026, 0.7361], ["O", 0.0766, 0.975, 0.8588], ["N", 0.6356, 0.3314, 0.648], ["B", 0.3777, 0.0919, 0.7677], ["O", 0.5789, 0.0261, 0.8482], ["B", 0.2297, 0.0719, 0.7262], ["Al", 0.5428, 0.5782, 0.7156], ["Al", 0.3246, 0.6982, 0.7245], ["Al", 0.0522, 0.526, 0.9031], ["O", 0.6667, 0.8238, 0.6458], ["O", 0.0076, 0.986, 0.7957], ["Al", 0.8233, 0.4826, 0.9437], ["N", 0.1724, 0.3285, 0.9632], ["N", 0.6688, 0.4176, 0.7581], ["B", 0.5147, 0.7629, 0.9491], ["B", 0.1177, 0.3466, 0.9398], ["N", 0.112, 0.4958, 0.8659], ["Al", 0.5697, 0.9756, 0.7778], ["Al", 0.8327, 0.8164, 0.6675], ["B", 0.1464, 0.0613, 0.788], ["O", 0.6664, 0.3342, 0.8627], ["N", 0.2831, 0.6834, 0.8406], ["Al", 0.1368, 0.977, 0.6664], ["O", 0.0509, 0.5341, 0.8126], ["B", 0.5834, 0.1954, 0.6616], ["O", 0.3616, 0.2693, 0.8604], ["Al", 0.6135, 0.526, 0.7826], ["B", 0.5308, 0.9238, 0.9093], ["B", 0.0173, 0.8483, 0.8413], ["B", 0.395, 0.7447, 0.8193], ["Al", 0.8957, 0.9448, 0.8706], ["O", 0.4884, 0.3066, 0.9117], ["N", 0.6658, 0.0582, 0.9149], ["O", 0.4223, 0.634, 0.7015], ["N", 0.6555, 0.8123, 0.9614], ["B", 0.8512, 0.1955, 0.7729], ["N", 0.5459, 0.0493, 0.6486], ["O", 0.7483, 0.1404, 0.7956], ["O", 0.1545, 0.6346, 0.6991], ["N", 0.0056, 0.3027, 0.7784], ["B", 0.7867, 0.3562, 0.877], ["O", 0.5064, 0.4752, 0.8138], ["Al", 0.8233, 0.8245, 0.9444], ["O", 0.6723, 0.6813, 0.6872], ["O", 0.3152, 0.1593, 0.6468], ["B", 0.5125, 0.0093, 0.6924], ["N", 0.5892, 0.6449, 0.7542], ["O", 0.8253, 0.6518, 0.9602], ["O", 0.1652, 0.6994, 0.916], ["O", 0.816, 0.6613, 0.6461], ["O", 0.5082, 0.0086, 0.9654], ["O", 0.4962, 0.791, 0.9193], ["O", 0.9889, 0.853, 0.6923], ["O", 0.3524, 0.0156, 0.8522], ["B", 0.7936, 0.0751, 0.9066], ["O", 0.8487, 0.2747, 0.8611], ["B", 0.1258, 0.5782, 0.8375], ["Al", 0.4034, 0.2381, 0.6813], ["O", 0.0981, 0.8008, 0.8284], ["Al", 0.9873, 0.1613, 0.6651], ["N", 0.9909, 0.9747, 0.9604], ["O", 0.9571, 0.1359, 0.704], ["O", 0.926, 0.3395, 0.7096], ["O", 0.1398, 0.308, 0.6483], ["N", 0.8107, 0.802, 0.9023], ["Al", 0.1695, 0.0191, 0.9464], ["Al", 0.2527, 0.0812, 0.8743], ["Al", 0.6728, 0.5087, 0.6696], ["O", 0.3305, 0.1643, 0.9651], ["B", 0.4636, 0.9975, 0.8646], ["O", 0.1352, 0.2506, 0.8569], ["O", 0.6465, 0.0089, 0.6907], ["O", 0.1898, 0.2121, 0.7778], ["N", 0.8202, 0.1436, 0.6485], ["N", 0.5166, 0.4077, 0.7004], ["Al", 0.2776, 0.918, 0.8176], ["O", 0.0837, 0.3784, 0.9139], ["O", 0.8685, 0.7919, 0.8411], ["B", 0.098, 0.2549, 0.778], ["B", 0.9003, 0.2082, 0.7182], ["B", 0.4501, 0.5504, 0.8269], ["O", 0.356, 0.6919, 0.6481], ["O", 0.3843, 0.8789, 0.6994], ["O", 0.7806, 0.6971, 0.788]]}, "definitions": "The barrier for holes is the channel's valence edge less the insulator's, and that for electrons is the insulator's conduction edge less the channel's. By our own rule, the glass's valence edge passes over one filled level for every 20 anions, which in oxides usually puts it 0.2 to 0.7 eV under the highest, and with nitrogen can put it further. Its conduction edge passes over up to as many empty levels that are spread over fewer than ten atoms.", "run_times": ["r²SCAN and HSE06 on the channel's crystal (8 atoms): 8 s on 16 vCPUs (Intel Xeon).", "melt, quench and vibrations of the glass with PET-MAD, 6 runs (134 atoms): 3,518 to 6,356 s each on 4 vCPUs (AMD EPYC).", "r²SCAN relaxation of the glass in the DFT code, 6 runs (134 atoms): 129 to 418 s each on 16 vCPUs (AMD EPYC, Intel Xeon).", "levels of the glass in the DFT code, once with HSE06 and twice with dielectric-dependent PBE0, 6 runs (134 atoms): 173 to 423 s each on 16 vCPUs (AMD EPYC, Intel Xeon).", "melt and quench of the insulator on the channel with PET-MAD, 10 runs (303 atoms): 1,075 to 1,946 s each on 16 vCPUs (AMD EPYC, Intel Xeon).", "r²SCAN relaxation of the stack in the DFT code, 10 runs (399 atoms): 224 to 490 s each on 16 vCPUs (Intel Xeon)."]}